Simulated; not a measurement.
{"formula": "Ti2Fe3As2", "space_group": "R3m", "property": "infrared spectrum", "method": {"name": "r²SCAN, from the harmonic vibrations at Γ and the Born charges", "program": "dft", "known_error": "In our tests of r²SCAN on 200 measured infrared and Raman lines of 41 crystals, half of the frequencies were within 1.6% and nine in ten within 7%, soft ones worst, but no intensity was compared with a measurement."}, "notes": ["By symmetry, the optical modes are 6A1 + 6E, seen in both Raman and infrared spectra.", "Only a few kinds of bond are examined in naming a mode's motion, so it may also stretch others.", "The lines are at their harmonic, transverse frequencies. Stability away from Γ wasn't calculated. Intensities are areas, averaged over directions and for a mole of the formula as it's written. A relative one has the largest as 100. Brackets give the direction of the field that is absorbed. Only the main shares of the kinetic energy are given.", "The remaining notes are on the crystal's structure and ground state.", "r²SCAN puts the magnetic metals Cr, Fe and Co too low in energy beside many of their compounds, so one that has been made can seem unstable, most of all where that element is among its competing phases."], "caution": "Some of these results are doubtful; see the notes after them.", "values": {"infrared_active_lines": 12, "strongest_line_cm-1": 273, "its_intensity_km_per_mol": 2799, "total_intensity_km_per_mol": 10534, "highest_polar_longitudinal_frequency_cm-1": 389, "lines": [{"frequency_cm-1": 170, "symmetry": "E (⊥ c)", "relative_intensity": 3, "raman_active": true, "kinetic_energy": "As 61%, Fe 31%"}, {"frequency_cm-1": 196, "symmetry": "E (⊥ c)", "relative_intensity": 35, "raman_active": true, "kinetic_energy": "Fe 38%, Ti 34%, As 28%"}, {"frequency_cm-1": 220, "symmetry": "A1 (∥ c)", "relative_intensity": 3, "raman_active": true, "kinetic_energy": "As 88%", "motion": "stretches Fe–As"}, {"frequency_cm-1": 237, "symmetry": "A1 (∥ c)", "relative_intensity": 34, "raman_active": true, "kinetic_energy": "As 67%, Fe 31%", "motion": "stretches Fe–As"}, {"frequency_cm-1": 251, "symmetry": "E (⊥ c)", "relative_intensity": 10, "raman_active": true, "kinetic_energy": "Ti 51%, As 37%"}, {"frequency_cm-1": 266, "symmetry": "A1 (∥ c)", "relative_intensity": 18, "raman_active": true, "kinetic_energy": "Fe 63%, Ti 34%"}, {"frequency_cm-1": 273, "symmetry": "E (⊥ c)", "relative_intensity": 100, "raman_active": true, "kinetic_energy": "Fe 59%, As 35%", "motion": "stretches Fe–As"}, {"frequency_cm-1": 284, "symmetry": "A1 (∥ c)", "relative_intensity": 31, "raman_active": true, "kinetic_energy": "Ti 61%, Fe 37%"}, {"frequency_cm-1": 287, "symmetry": "E (⊥ c)", "relative_intensity": 31, "raman_active": true, "kinetic_energy": "Fe 88%"}, {"frequency_cm-1": 301, "symmetry": "E (⊥ c)", "relative_intensity": 80, "raman_active": true, "kinetic_energy": "Ti 68%, Fe 31%"}, {"frequency_cm-1": 305, "symmetry": "A1 (∥ c)", "relative_intensity": 19, "raman_active": true, "kinetic_energy": "Fe 58%, Ti 38%"}, {"frequency_cm-1": 317, "symmetry": "A1 (∥ c)", "relative_intensity": 11, "raman_active": true, "kinetic_energy": "Fe 65%, Ti 34%"}]}, "structure": {"cell": {"a": 4, "c": 19.48}, "sites": [["Ti", "3a", 0, 0, 0], ["Ti", "3a", 0, 0, 0.4894], ["Fe", "3a", 0, 0, 0.1237], ["Fe", "3a", 0, 0, 0.617], ["Fe", "3a", 0, 0, 0.8718], ["As", "3a", 0, 0, 0.2503], ["As", "3a", 0, 0, 0.7419]], "relaxed_in": "r²SCAN", "starting_structure": "a calculated one from the Open Quantum Materials Database"}, "ground_state": {"method": "r²SCAN", "program": "dft", "energy_above_hull_meV_per_atom": 227, "magnetic_order": "none"}, "notes_on_the_results": {"notes": ["The second strongest line, at 301 cm⁻¹, is 80% as strong as the strongest, so a small error could make them change places.", "The Born charges, as means over directions and each element's atoms, are 4.72 for Ti, −6.05 for Fe and 4.36 for As. A line's dipole needn't follow from the mean Born charges, since their principal values run from 3.54 to 5.90 for Ti, from −7.50 to −3.68 for Fe and from 3.37 to 5.55 for As.", "The remaining notes are on the crystal's structure and ground state.", "At its size, the gap in r²SCAN is typically 20 to 40% too narrow, by our tests, and can be under half the real one."]}, "run_times": {"this_property": ["r²SCAN DFPT Γ-point phonons, permittivity and Born charges with their ground state (7 atoms, 256 k-points, further k-points of its own for the field's response): 27 s on 16 vCPUs (Intel Xeon)."]}}